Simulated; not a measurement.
{"formula": "Zn4GaAl", "space_group": "F-43m", "property": "relaxed structure and formation energy", "method": {"name": "r²SCAN", "program": "dft", "known_error": "On alloys and other crystals with few anions or none in our tests, it missed measured formation enthalpies by 0.05 eV per atom and volumes by 1.5% on average. Its competing phases and elements may have used any of our builds. Put on one zero, their energies agreed within 0.13 meV per atom in nine of ten, but about one magnetic run in fifty ended in another state."}, "notes": ["A learned potential took the relaxation's first steps, and DFT finished it. No distortion of lower symmetry was looked for, except any that an order of spins or orbitals brings, so the crystal may be unstable against one.", "The hull is built from a list of measured and predicted phases of these elements, in the same method. Most of those were relaxed by a learned potential and then loosely by DFT, which in a few left the potential's cell as it was.", "The states at the Fermi level are averaged over about 0.1 eV.", "The formation energy is relative to hcp Zn, α-Ga and fcc Al.", "Our list of phases has no other structure of this formula, so none was compared."], "values": {"formation_energy_eV_per_atom": 0.14, "energy_above_hull_meV_per_atom": 140, "cohesive_energy_eV_per_atom": 1.91, "band_gap_eV": 0.0, "states_at_fermi_level_per_eV_per_atom": 0.33, "unenhanced_sommerfeld_coefficient_mJ_per_K2_per_mol_of_atoms": 0.77, "density_g_per_cm3": 6.34, "volume_Å3_per_atom": 15.64, "magnetic_order": "none", "dimensions_of_bonding": 3, "is_polar": false, "nearest_neighbours_Å": {"Zn–Zn": 2.55, "Zn–Al": 2.99, "Zn–Ga": 2.99}, "neighbours": {"Zn": "6 Zn at 2.55 Å, 3 Al at 2.99 Å and 3 Ga at 2.99 Å [icosahedron]", "Ga": "12 Zn at 2.99 Å and 4 Al at 3.12 Å", "Al": "12 Zn at 2.99 Å and 4 Ga at 3.12 Å"}, "lowest_mixture_of_other_formulas": [{"formula": "Zn", "share_of_atoms": 0.667}, {"formula": "Al", "share_of_atoms": 0.167}, {"formula": "Ga", "share_of_atoms": 0.167}], "energy_above_that_mixture_meV_per_atom": 140}, "structure": {"cell": {"a": 7.214}, "sites": [["Zn", "16e", 0.6249, 0.6249, 0.6249], ["Ga", "4a", 0, 0, 0], ["Al", "4c", 0.25, 0.25, 0.25]], "relaxed_in": "r²SCAN", "before_relaxation": {"source": "a calculated one from the Alexandria database", "space_group": "F-43m", "cell": {"a": 7.348}, "sites": [["Zn", "16e", 0.6248, 0.6248, 0.6248], ["Ga", "4a", 0, 0, 0], ["Al", "4c", 0.25, 0.25, 0.25]]}}, "notes_on_the_results": {"notes": ["No lower state came from starting with parallel or opposed spins."]}, "run_times": {"relaxation_and_ground_state": ["The learned potential PET-MAD, first guess at the structure, which DFT may not use (6 atoms): 11 s on 4 vCPUs (Intel Xeon).", "r²SCAN single point, 9 runs: from 4 s (6 atoms, 7×7×7 k-mesh, light settings) to 41 s (12 atoms, 216 k-points, spin-polarised, light settings) on 4 vCPUs (Intel Xeon), summing to 2.0 min.", "r²SCAN relaxation, 2 runs (6 atoms): 17 s (432 k-points, 5 steps) and 24 s (1,024 k-points, 4 steps) on 4 vCPUs (Intel Xeon).", "r²SCAN single point with band energies (6 atoms, 8×8×8 k-mesh, bands at 96 k-points): 21 s on 4 vCPUs (Intel Xeon).", "Together these used 13 vCPU-minutes."]}}